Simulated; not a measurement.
{"formula": "Ni8Zn2As", "space_group": "Immm", "property": "magnetic ground state among collinear orders", "method": {"name": "r²SCAN", "program": "dft", "known_error": "On metals of V to Ni other than oxides and halides in our tests, it told rightly whether a magnet has a net moment or is an antiferromagnet in 82 of 96, made strong magnets' net moments 14% too large on average, and gave moments to 13 of 22 that have no magnetic order. Its competing phases and elements may have used any of our builds. Put on one zero, their energies agreed within 0.13 meV per atom in nine of ten, but about one magnetic run in fifty ended in another state."}, "notes": ["The moments are spins alone, and a site's is that within a sphere whose radius is about 0.4 of its atom's shortest bond.", "A label such as Ni1 counts that element's sites, in the structure's order.", "Plain r²SCAN's moments in the antiferromagnetic metals that we tested were about right where the measured ones are large, but 1 to 2 μB too high where those are about 2 μB or less. Plain r²SCAN also gives moments, small or large, to many metals that have no magnetic order."], "caution": "Some of these results are doubtful; see the notes after them.", "structure": {"cell": {"a": 4.052, "b": 5.183, "c": 12.128}, "sites": [["Ni", "4g", 0, 0.2575, 0], ["Ni", "4i", 0, 0, 0.1775], ["Ni", "8l", 0, 0.2408, 0.3516], ["Zn", "4j", 0.5, 0, 0.3191], ["As", "2b", 0, 0.5, 0.5]], "relaxed_in": "r²SCAN", "starting_structure": "a calculated one from the Alexandria database"}, "values": {"magnetic_order": "antiferromagnetic", "kind_of_order_is_decided_in_this_method": false, "net_moment_μB_per_formula_unit": 0.0, "site_moments_μB": {"Ni1": [0.08, -0.08], "Ni2": [0.27, -0.27], "Ni3": [0.09, -0.09]}, "list_of_orders": [{"order": "the ground state's order (spins opposed in all of the Ni2–Ni2 pairs at 3.73 Å and none at 4.30 Å)", "energy_meV_per_magnetic_atom": -0.3}, {"order": "parallel spins (0.2 μB on Ni)", "energy_meV_per_magnetic_atom": 0}, {"order": "spins opposed in all of the Ni2–Ni2 pairs at 3.73 Å and all at 4.30 Å (0.2 μB on Ni)", "energy_meV_per_magnetic_atom": 0.3}, {"order": "no moments", "energy_meV_per_magnetic_atom": 0.4}]}, "ground_state": {"method": "r²SCAN", "program": "dft", "energy_above_hull_meV_per_atom": 88}, "notes_on_the_results": {"notes": ["By their coarse meshes of k-points, the list's energies can be several meV off.", "The magnetic order is undecided, since the lowest states are too close to rank with confidence. One of them has a net moment of 0.4 μB per formula unit, and the values are for another. Spins are opposed in all of the Ni2–Ni2 pairs at 3.73 Å and in none at 4.05 Å. The spins form alternating (010) layers, 2.6 Å apart. DFT often gives a metal weak moments that the real one lacks, so this one's may not be real.", "This is the lowest state found from 11 collinear starts. The list's distances and energies, per magnetic atom, are from rougher runs with fewer k-points, on the structure relaxed from parallel spins. With the two compared states relaxed and with the full k-points, this state lies 0.4 meV per magnetic atom below parallel spins. The atoms that count as magnetic here are 1/4 of the Ni."]}}